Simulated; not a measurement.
{"formula": "Mn3Sn2", "space_group": "Pnma", "property": "dilute substitutional solute", "of": {"solute": "Si"}, "method": {"name": "r²SCAN supercell, relaxed in a fixed cell and corrected for its strain", "program": "dft", "known_error": "In pure non-magnetic metals, plain r²SCAN missed 22 measured heats of solution by 0.13 eV on average and up to 0.5, 32 changes of volume by 0.6 Å³ and up to 3.8, with transition metals' the worst, and 18 bindings with a vacancy by 0.07 eV and up to 0.2, and all three heats at saturation were 0.3 to 0.7 eV too high; no compound was checked; no magnet was checked in this functional."}, "notes": ["One atom of Si took the place of one of Sn or Mn in a ferromagnetic supercell of 60 atoms that repeats every 9.4 Å, and the atoms were relaxed in the fixed cell. Each of four unlike sites was calculated.", "An element's sites are numbered in the order in which the structure lists them.", "The values leave out spin–orbit coupling.", "The remaining notes are on the crystal's structure and ground state.", "r²SCAN can give a metal moments that are too large, or that the real one lacks, and can choose the wrong order.", "r²SCAN's large moments on Mn made several metals' volumes over 5% too large in our tests."], "caution": "The crystal's structure or ground state is in some doubt; see the notes after the results.", "structure": {"cell": {"a": 7.609, "b": 5.597, "c": 8.669}, "sites": [["Mn", "4c", 0.0892, 0.25, 0.1209], ["Mn", "8d", 0.2339, 0.5074, 0.8691], ["Sn", "4c", 0.4019, 0.25, 0.6408], ["Sn", "4c", 0.4388, 0.25, 0.0954]], "relaxed_in": "r²SCAN", "starting_structure": "a calculated one from the Materials Project"}, "values": {"replaces": "Sn", "site": ["Sn", "4c", 0.4019, 0.25, 0.6408], "heat_of_solution_from_its_element_eV": -0.02, "chemical_potential_of_the_replaced_atom_for_that_heat_from_its_element_eV": -0.08, "heat_of_solution_at_saturation_eV": 0.9, "change_of_volume_Å3_per_solute_atom": -12.2, "solute_moment_μB": -0.2}, "ground_state": {"method": "r²SCAN", "program": "dft", "energy_above_hull_meV_per_atom": 0, "magnetic_order": "ferromagnetic", "kind_of_order_is_decided_in_this_method": false}, "notes_on_the_results": {"notes": ["Its heat of solution on Sn1 is −0.02 eV, counted from Si (space group Fd-3m). That is for the growth of the host that favours the solute most, with a chemical potential, counted from the element at 0 K, of −0.08 eV for Sn, in equilibrium with solid Mn₃Sn (structure by analogy). The heat would be 0.18 eV on Sn2, 0.96 eV on Mn2 and 1.14 eV on Mn1, in the growth that favours each. So those differences needn't be site preferences. The Si prefers the site of Sn1 to that of Mn2 by 1.03 eV where the host is grown poorest in Sn, and the site of Sn1 to that of Mn2 by 0.89 eV where it is poorest in Mn. At saturation the heat on Sn1 is 0.90 eV, with chemical potentials, counted from the elements at 0 K, of −0.84 eV for Si and 0.00 eV for Sn, in equilibrium with elemental Sn and solid Mn₅Si₃ from the Materials Project. The higher the heat at saturation, the less dissolves.", "With the Si on Sn1, relaxing moves the nearest atoms: 9 Mn by 0.07 to 0.18 Å inwards. The Si ends 0.09 Å off the site, and as nearest neighbours has 9 Mn at 2.48 to 2.79 Å. By the cell's stress and the host's bulk modulus, each atom of Si would shrink the crystal by 12.2 Å³, or 66% of a mean atom's volume. For the fixed cell's strain, 0.02 eV has been taken off its energy there. For a large misfit, larger cells changed the heats by up to 0.2 eV in our three tests, and may change them by more. The Si has a moment of 0.20 μB, against the host's. It changes the crystal's net moment by +0.32 μB.", "On Sn2 the Si would change the volume by −8.7 Å³, has a moment of 0.19 μB against the host's, and has 8 Mn at 2.48 to 2.75 Å. On Mn2 it would change the volume by −3.1 Å³, has next to no moment, and has 5 Mn at 2.58 to 2.82 Å and 6 Sn at 2.83 to 3.13 Å. On Mn1 it would change the volume by +2.9 Å³, has a moment of 0.11 μB against the host's, and has 6 Mn at 2.65 to 2.90 Å and 5 Sn at 2.77 to 2.88 Å.", "No site between the atoms was calculated. Each cell was relaxed again after the Si had been pushed 0.3 Å off its place, so that no symmetry could hold it. That gained no more than 0.02 eV. A lower form may still have been missed. Zero-point motion and the entropy of vibrations are left out.", "The remaining notes are on the crystal's structure and ground state.", "Learned potentials relaxed some other structures of this formula and put them higher, and DFT didn't calculate them, so one may still be lower.", "The magnetic order is undecided, since the lowest states are too close to rank with confidence."]}, "run_times": {"this_property": ["Choice of a supercell: 3 s on 16 vCPUs (AMD EPYC).", "r²SCAN single point (20 atoms, 420 k-points, spin-polarised): 4.6 min on 16 vCPUs (AMD EPYC).", "r²SCAN single point, 6 runs (spin-polarised): from 4.1 min (20 atoms, 420 k-points) to 13 min (60 atoms, 140 k-points) on 16 vCPUs (AMD EPYC), summing to 56 min.", "r²SCAN relaxation in a fixed cell, 12 runs (60 atoms, 18 k-points, spin-polarised): from 2.6 min (4 steps) to 3.8 min (5 steps) on 16 vCPUs (AMD EPYC), summing to 38 min.", "Together these used 26 vCPU-hours.", "Its runs, timed or not, include those on the perfect crystal, but not any shared ones behind its elements' energies and its competing phases."]}}